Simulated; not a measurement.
{"formula": "Cs3Tb3NpS8", "space_group": "R-3m", "property": "effective masses", "method": {"name": "r²SCAN+rVV10 without spin–orbit coupling or phonons, as the bare bands' conductivity masses, averaged over each edge's carriers at 300 K", "program": "Our DFT code and BoltzTraP2 26.3.1"}, "notes": ["A carrier's mass is the harmonic mean over directions.", "The distance to the next band is the least at one k-point, among the states within 0.1 eV of the edge.", "The masses are averaged over magnetic domains.", "Real 4f levels, which are left out, can lie within the gap, and then take the place of a band edge.", "The moments are held in their order, which a real crystal may have lost at 300 K. Another order, even of nearly the same energy, can halve or double a heavy mass.", "Values are capped at 50 mₑ. A heavier mass is only rough, and the interpolation's noise can make it far too light.", "In reality an actinide's 5f bands are much changed by spin–orbit coupling and by correlation, which are left out, so the figures for any edge that is made of them are only a rough guide.", "The remaining notes are on the crystal's structure and ground state.", "Tb is calculated as trivalent, with its 4f electrons held in the core, so their moment and levels are left out. Its PAW file is pslibrary's, regenerated with an added f projector that was set by agreement with VASP.", "A partly filled 5f shell has several states in r²SCAN, and a calculation can end in one that is up to 0.1 eV per atom above the lowest, with another gap and another ranking of the magnetic orders.", "The ground state's moments on neptunium are the spins alone, without the orbital moments that spin–orbit coupling brings. The real moments on neptunium, and their order, may be quite different, or they may vanish.", "r²SCAN puts the filled 5f levels of neptunium too high and the empty ones too low, so the real gap may be much wider than r²SCAN's.", "The ground state's values with spin–orbit coupling are our DFT code's without it, plus the changes that VASP finds in r²SCAN, since our DFT code can't add it with our PAW files that hold 4f electrons in the core.", "r²SCAN+rVV10 can choose the wrong magnetic order, or give one to a crystal that really has none."], "caution": "Some of these results are doubtful; see the notes after them.", "values": {"electron_mass_mₑ": 3.9, "electron_masses_by_direction_mₑ": {"in the ab plane": 2.6, "along c": "over 50"}, "electron_density_of_states_mass_mₑ": 7.0, "effective_density_of_conduction_states_at_300_K_per_cm3": 4.7e+20, "distance_to_the_next_conduction_band_of_its_spin_eV": 0.02, "hole_mass_mₑ": 12, "hole_masses_by_direction_mₑ": {"in the ab plane": 13, "along c": 12}, "hole_density_of_states_mass_mₑ": 9.1, "effective_density_of_valence_states_at_300_K_per_cm3": 6.9e+20, "distance_to_the_next_valence_band_of_its_spin_eV": 0.18}, "structure": {"cell": {"a": 8.056, "c": 24.466}, "sites": [["Cs", "9d", 0.5, 0, 0.5], ["Tb", "9e", 0.5, 0, 0], ["Np", "3a", 0, 0, 0], ["S", "6c", 0, 0, 0.2729], ["S", "18h", 0.1637, 0.8363, 0.0601]], "relaxed_in": "r²SCAN+rVV10", "starting_structure": "a calculated one from the Alexandria database"}, "ground_state": {"method": "r²SCAN+rVV10", "program": "our DFT code", "energy_above_hull_meV_per_atom": 11, "magnetic_order_without_4f_moments": "antiferromagnetic"}, "notes_on_the_results": {"notes": ["Electrons: 2.63 mₑ in the ab plane and over 2100 along c, with a harmonic mean of 3.95. Their density-of-states mass, with all bands and valleys, is 7.02 mₑ. At the edge's own wavevector, the next band of its spin lies 0.10 eV higher. Among the states within 0.1 eV of the edge, that vertical distance falls to about 0.02 eV.", "The gap of these bands, 1.12 eV, is well under HSE06's, 2.91, so their edges may be other states than the real ones, or have other shapes.", "The magnetic cell is twice as large as the crystal's primitive cell. That folds the bands, so the next band can be the same one, brought from another wavevector.", "The remaining notes are on the crystal's structure and ground state.", "The spins lie 8.1 Å or more apart and hardly couple, so they would be paramagnetic at all but the lowest temperatures.", "The ground state's band edges weren't searched for again with spin–orbit coupling, so its gap with that may be too wide."], "on_the_method": {"known_error": "We have no test on magnets or on bands as narrow as its electrons' and holes', whose masses depend strongly on the functional, and whose real carriers often hop as small polarons."}}, "run_times": {"this_property": ["Our DFT code, r²SCAN+rVV10 single point with band energies, 6 runs (30 atoms, 64 k-points, spin-polarised): from 2.0 min (bands at 2 k-points) to 15 min (bands at 153 k-points) on 16 vCPUs (Intel Xeon), summing to 43 min.", "BoltzTraP2, band interpolation and Boltzmann transport (30 atoms, 12 bands, 399 irreducible k-points): 5 s on 4 vCPUs (AMD EPYC).", "Together these used 11 vCPU-hours."]}}